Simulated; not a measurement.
{"property": "how strain changes a hop's barrier", "host": "zinc-blende GaSb", "formula": "GaSb", "defect": "an interstitial Na", "symbol": "Na_i", "method": "Plane-wave PAW DFT, in a supercell of 256 sites with one k-point away from Γ, Gaussian smearing of 0.01 eV and no symmetry, at 0 K and without vibrations, dispersion or spin–orbit coupling. The starts are the lowest form and the highest saddle of the lowest path for long-range travel that a search with elastic bands had found in r²SCAN, without strain and with an older build. r²SCAN relaxed the atoms to 0.005 eV/Å without strain, and to 0.01 at each strain of the series. The saddle, to twice those forces, came from a minimum-mode search that tested its curvature and order once but not its ends, and was mostly followed by relaxations across that mode and our own Newton steps along it. HSE06 and PBEsol each moved the atoms again, without strain. Each method has its own lattice and elastic constants, and its cutoff's middle is 450 eV in r²SCAN, 390 eV in HSE06 and 390 eV in PBEsol. Each relaxed cell was searched for lower electronic states. A strained one starts from the unstrained structure and magnetic order, so another form may come lower under strain. Dipoles come from the stress less the perfect supercell's, averaged over the defect's own symmetry. Charged formation energies have Kumagai and Oba's correction, with r²SCAN's static permittivity and its slope in the strain. Their dipoles take the band edge's own slope, in place of the program's estimated offset. A barrier is a plain difference of energies.", "known_error": "This kind missed its check against measurements. The main methods missed five measured migration volumes, all small, by 93% of their mean size on average. Only one was in a host with a gap, germanium, where r²SCAN has the right sign but over twice the size. No saddle's anisotropy was checked. A migration volume can depend on the supercell's size, mostly in oxides and Ge. In r²SCAN a larger supercell changed 13 of 77 migration volumes by over 10% and 0.5 Å³, with a median of 19% among those. Ten of them were among the 32 in oxides, and two among the five in Ge.", "definitions": "Strain and stress are positive in tension. The conventional cell's a lies along x and its b in the plane of x and y, and tensors are listed as xx, yy, zz, yz, xz and xy. The elastic dipole is minus the formation energy's slope in the strain, with the atoms' chemical potentials fixed. The relaxation volume is that energy's slope in the pressure, where 1 Å³ is 6.24 meV/GPa. It's the crystal's change of volume at a fixed number of sites. An atom's listed neighbours are only its nearest, and may leave out bonds that are over about a tenth longer. A charged defect's values depend on where its electrons go, and have the Fermi level tied to the valence band's top unless they name the conduction band. Where a strain splits either edge, dipoles and slopes take its mean. The barrier is the saddle's energy over the lowest form's, which needn't lie beside it, and leaves out the defect's formation. The migration dipole is the saddle's less the mean over the lowest form's orientations, and a positive migration volume means that pressure raises the barrier. Under biaxial strain the crystal is a film on the named plane with a free face, and under uniaxial stress a bar along the named direction with free sides, both by linear elasticity. Slopes are for the printed orientation under each equivalent plane or direction. The series takes at each sign the one that lowers the energy most, as if the defect could turn, and does so for the form and the saddle separately, so it gives the easiest copy of this hop, which needn't be enough for long-range travel. The barrier's slopes hold only while a strain splits the lowest form's orientations by less than kT.", "notes": ["This charge needn't be the stable one at a given Fermi level."], "host_crystal": {"space_group": "F-43m", "a_b_c_Å": {"r²SCAN": [6.132, 6.132, 6.132], "HSE06": [6.141, 6.141, 6.141], "PBEsol": [6.111, 6.111, 6.111]}, "volume_per_atom_Å3": {"r²SCAN": 28.82, "HSE06": 28.94, "PBEsol": 28.53}, "bulk_modulus_GPa": {"r²SCAN": 54, "HSE06": 54, "PBEsol": 48}, "elastic_constants_in_r²SCAN_GPa": {"C11": 87, "C12": 37, "C44": 44}, "band_gap_eV": {"r²SCAN": 0.42, "HSE06": 0.73}, "gap_under_pressure_meV_per_GPa": {"r²SCAN": 141.1, "HSE06": 153.1}}, "lowest_form": {"charge": 1, "net_spin_μB": 0, "structure_in_r²SCAN": {"point_group_within_0.04_Å": "-43m", "in_words": "One Na lies between the sites, with 4 Ga at 2.80 Å and 6 Sb at 3.11 Å.", "nearest_atoms_Å": ["Na 0.00 0.00 0.00", "Ga -1.62 -1.62 -1.62", "Ga 1.62 1.62 -1.62", "Ga 1.62 -1.62 1.62", "Ga -1.62 1.62 1.62", "Sb 0.00 0.00 3.11", "Sb 0.00 0.00 -3.11", "Sb 0.00 -3.11 0.00", "Sb 3.11 0.00 0.00", "Sb -3.11 0.00 0.00", "Sb 0.00 3.11 0.00"]}, "Bader_charges_and_volumes_in_r²SCAN": "Na +0.80 e and 8.1 Å³; the perfect host's Ga +0.38 e and 20.9 Å³; the perfect host's Sb -0.38 e and 36.8 Å³", "elastic_dipole_eV": {"r²SCAN": [6.1, 6.1, 6.1, 0.0, 0.0, 0.0], "HSE06": [5.9, 5.9, 5.9, 0.0, 0.0, 0.0]}, "relaxation_volume_Å3": {"r²SCAN": 18.3, "HSE06": 17.7}, "relaxation_volume_with_the_Fermi_level_at_the_conduction_band_Å3": {"r²SCAN": 40.9, "HSE06": 42.2}}, "saddle": {"charge": 1, "net_spin_μB": 0, "structure_in_r²SCAN": {"point_group_within_0.04_Å": "3m", "in_words": "One Na lies between the sites, with 3 Ga at 2.74 Å and 3 Sb at 2.74 Å.", "nearest_atoms_Å": ["Na 0.00 0.00 0.00", "Sb 0.92 0.92 2.40", "Ga -0.79 -0.79 -2.50", "Ga 2.50 -0.79 0.79", "Sb 0.92 -2.40 -0.92", "Ga -0.79 2.50 0.79", "Sb -2.40 0.92 -0.92"]}, "Bader_charges_and_volumes_in_r²SCAN": "Na +0.79 e and 8.4 Å³", "elastic_dipole_eV": {"r²SCAN": [8.2, 8.2, 8.2, 2.1, 2.1, -2.1], "HSE06": [8.0, 8.0, 8.0, 2.1, 2.1, -2.1]}, "relaxation_volume_Å3": {"r²SCAN": 24.6, "HSE06": 23.9}, "relaxation_volume_with_the_Fermi_level_at_the_conduction_band_Å3": {"r²SCAN": 47.2, "HSE06": 48.4}}, "hop": {"largest_moves_between_its_ends": "Na by (-1.5, -1.5, 1.5) Å", "barrier_eV": {"r²SCAN": 0.93, "HSE06": 0.92, "PBEsol": 0.87}, "migration_dipole_eV": {"r²SCAN": [2.1, 2.1, 2.1, 2.1, 2.1, -2.1], "HSE06": [2.1, 2.1, 2.1, 2.1, 2.1, -2.1], "PBEsol": [1.8, 1.8, 1.8, 2.0, 2.0, -2.0]}, "migration_volume_Å3": {"r²SCAN": 6.3, "HSE06": 6.2, "PBEsol": 6.2}, "slopes_of_the_barrier": {"meV_per_%_of_biaxial_strain": {"(0 0 1), (0 1 0), (1 0 0)": {"r²SCAN": -24, "HSE06": -24, "PBEsol": -20}}, "meV_per_%_of_strain_under_uniaxial_stress": {"[1 1 0], [1 0 -1], [0 1 -1]": {"r²SCAN": 10, "HSE06": 10, "PBEsol": 11}, "[1 -1 0], [0 1 1], [1 0 1]": {"r²SCAN": -33, "HSE06": -33, "PBEsol": -30}}}, "classical_rates_with_an_assumed_prefactor_of_1e13_per_s": {"at_400_°C": {"log10_of_hops_per_s": {"r²SCAN": 6.0, "HSE06": 6.1, "PBEsol": 6.5}, "factor_at_1_GPa_of_pressure": {"r²SCAN": 0.51, "HSE06": 0.51, "PBEsol": 0.51}, "range_of_the_methods_in_decades": 0.5}}}, "agreement_of_the_methods": "Each of the defect's volumes and slopes has 2 to 3 methods. Of the 8 that aren't close to zero, they agree on every sign, and their range is a median 3% of the largest size.", "series_in_r²SCAN": {"hydrostatic_pressure": {"volume_change_%": [-1.5, 0.0, 1.5], "pressure_GPa": [0.83, 0.0, -0.77], "lowest_form": {"mean_distance_from_Na_to_its_4_nearest_Ga_Å": [2.785, 2.799, 2.813]}, "saddle": {"mean_distance_from_Na_to_its_3_nearest_Sb_Å": [2.725, 2.737, 2.748]}, "barrier_eV": [0.962, 0.931, 0.9]}, "biaxial_strain_on_(0 0 1)_unless_another_is_named": {"strain_%": [-2.0, -1.0, 0.0, 1.0, 2.0], "stress_GPa": [-1.99, -0.96, 0.0, 0.89, 1.71], "volume_change_per_unit_strain": 1.15, "lowest_form": {"mean_distance_from_Na_to_its_4_nearest_Ga_Å": [2.779, 2.789, 2.799, 2.809, 2.819]}, "saddle": {"mean_distance_from_Na_to_its_3_nearest_Sb_Å": [2.72, 2.728, 2.737, 2.745, 2.754]}, "barrier_eV": [0.974, 0.954, 0.931, 0.906, 0.879]}, "uniaxial_stress_along_[1 1 0]_unless_another_is_named": {"strain_%": [-1.0, 0.0, 1.0], "stress_GPa": [-0.92, 0.0, 0.87], "volume_change_per_unit_strain": 0.56, "lowest_form": {"mean_distance_from_Na_to_its_4_nearest_Ga_Å": [2.794, 2.799, 2.804]}, "saddle": {"direction": ["[1 1 0]", null, "[1 -1 0]"], "mean_distance_from_Na_to_its_3_nearest_Sb_Å": [2.735, 2.737, 2.744]}, "barrier_eV": [0.92, 0.931, 0.898]}}, "run_times": ["r²SCAN relaxation and search for lower states of the perfect supercell, in the DFT code (256 atoms): 336 s on 32 vCPUs (Intel Xeon).", "r²SCAN relaxation and search for lower states, in the DFT code (257 atoms): 660 s on 32 vCPUs (AMD EPYC 9755).", "r²SCAN relaxations and searches for lower states under strain of the perfect supercell, in the DFT code, 4 runs (256 atoms): 1,083 to 1,959 s each on 32 vCPUs (AMD EPYC 9755).", "r²SCAN relaxations and searches for lower states under strain, in the DFT code (257 atoms): 4,894 s on 32 vCPUs (AMD EPYC 9755).", "r²SCAN saddle search and search for lower states, in the DFT code (257 atoms): 2,224 s on 32 vCPUs (Intel Xeon 6975P-C).", "r²SCAN saddle searches and searches for lower states under strain, in the DFT code (257 atoms): 3,900 s on 32 vCPUs (Intel Xeon 6975P-C).", "HSE06 relaxation and search for lower states of the perfect supercell, in the DFT code (256 atoms): 101 s on one H100.", "HSE06 relaxation and search for lower states, in the DFT code (257 atoms): 105 s on one H100.", "HSE06 saddle search and search for lower states, in the DFT code (257 atoms): 102 s on one H100.", "PBEsol relaxation and search for lower states of the perfect supercell, in the DFT code (256 atoms): 371 s on 32 vCPUs (AMD EPYC 9755).", "PBEsol relaxation and search for lower states, in the DFT code (257 atoms): 425 s on 32 vCPUs (AMD EPYC 9755).", "PBEsol saddle search and search for lower states, in the DFT code (257 atoms): 470 s on 32 vCPUs (AMD EPYC 9755)."]}